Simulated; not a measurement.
{"series": "AlN with 4 X on cation sites and 4 Gd on cation sites, in a cell of 48 formula units, stress-free", "what_changes": "the element X", "about": "These values are gathered from the members' own records, and the series may have further members that aren't given here. A pair of members is compared in the methods that have both. The methods disagree on it if two put it in opposite orders, each by more than any stated margin, and it's otherwise too close to tell if one is within that margin. Signs are counted likewise. A percentage is null where the mean size is within the margin. Agreement between methods doesn't show that they're right.", "quantities": [{"quantity": "the rock salt phase's energy over the wurtzite phase's, in meV per formula unit", "methods_and_checks": ["DFT, from structures that the learned potential PET-MAD proposed. Each semilocal functional has its own relaxations, and any other method is a single point on those of r²SCAN+rVV10. Rock salt's cations are always quasi-random. The nearest checks against measurements follow, for r²SCAN+rVV10. The dopant's share past which rock salt is lower than wurtzite, against where it first appears in films: 33% off on 4 values (mark 25%). This missed our marks. It's 49% against 35 to 40% in AlScN, 37% against 58% in ZnMgO, and 19% against 30% in AlCrN."], "members": [{"member": "B", "r²SCAN+rVV10": 367.7, "r²SCAN": 398.9, "PBEsol": 285.0, "LDA": 283.5, "HSE06": 362.1}, {"member": "In", "r²SCAN+rVV10": 440.8, "r²SCAN": 483.7, "PBEsol": 344.8, "LDA": 340.5, "HSE06": 444.8}, {"member": "Ga", "r²SCAN+rVV10": 422.2, "r²SCAN": 465.0, "PBEsol": 322.6, "LDA": 317.1, "HSE06": 421.6}], "agreement": {"margin": 2.0, "all methods": {"on_each_member's_sign": {"agree": 3, "disagree": 0}, "on_each_pair's_order": {"agree": 3, "disagree": 0}}, "r²SCAN against r²SCAN+rVV10": {"on_each_member's_sign": {"agree": 3, "disagree": 0}, "on_each_pair's_order": {"agree": 3, "disagree": 0}, "mean_difference": 39.0, "mean_absolute_difference_as_percent_of_the_mean_size": 9.5, "mean_absolute_difference_in_changes_between_members_as_percent_of_their_mean_size": 16.0}, "PBEsol against r²SCAN+rVV10": {"on_each_member's_sign": {"agree": 3, "disagree": 0}, "on_each_pair's_order": {"agree": 3, "disagree": 0}, "mean_difference": -92.8, "mean_absolute_difference_as_percent_of_the_mean_size": 22.6, "mean_absolute_difference_in_changes_between_members_as_percent_of_their_mean_size": 23.1}, "LDA against r²SCAN+rVV10": {"on_each_member's_sign": {"agree": 3, "disagree": 0}, "on_each_pair's_order": {"agree": 3, "disagree": 0}, "mean_difference": -96.5, "mean_absolute_difference_as_percent_of_the_mean_size": 23.5, "mean_absolute_difference_in_changes_between_members_as_percent_of_their_mean_size": 28.6}, "HSE06 against r²SCAN+rVV10": {"on_each_member's_sign": {"agree": 3, "disagree": 0}, "on_each_pair's_order": {"agree": 3, "disagree": 0}, "mean_difference": -0.733, "mean_absolute_difference_as_percent_of_the_mean_size": 0.8, "mean_absolute_difference_in_changes_between_members_as_percent_of_their_mean_size": 13.1}}}, {"quantity": "the wurtzite phase's gap, in eV", "methods_and_checks": ["DFT, from structures that the learned potential PET-MAD proposed. Each semilocal functional has its own relaxations, and any other method is a single point on those of r²SCAN+rVV10. The gap counts a defect's level. The nearest checks against measurements follow. The HSE06 gap, against AlScN, AlBN, AlYN and ZnMgO films: 12% off on 13 values (mark 10%); the changes are 39% off; 7 of 8 go the right way. This missed our marks."], "members": [{"member": "B", "r²SCAN+rVV10": 3.82, "r²SCAN": 3.85, "PBEsol": 3.17, "LDA": 3.26, "HSE06": 4.58}, {"member": "In", "r²SCAN+rVV10": 3.38, "r²SCAN": 3.39, "PBEsol": 2.78, "LDA": 2.97, "HSE06": 4.17}, {"member": "Ga", "r²SCAN+rVV10": 3.76, "r²SCAN": 3.77, "PBEsol": 3.11, "LDA": 3.33, "HSE06": 4.53}], "agreement": {"margin": 0.03, "all methods": {"on_each_member's_sign": {"agree": 3, "disagree": 0}, "on_each_pair's_order": {"agree": 2, "disagree": 1}}, "r²SCAN against r²SCAN+rVV10": {"on_each_member's_sign": {"agree": 3, "disagree": 0}, "on_each_pair's_order": {"agree": 3, "disagree": 0}, "mean_difference": 0.0167, "mean_absolute_difference_as_percent_of_the_mean_size": 0.5, "mean_absolute_difference_in_changes_between_members_as_percent_of_their_mean_size": 4.5}, "PBEsol against r²SCAN+rVV10": {"on_each_member's_sign": {"agree": 3, "disagree": 0}, "on_each_pair's_order": {"agree": 3, "disagree": 0}, "mean_difference": -0.633, "mean_absolute_difference_as_percent_of_the_mean_size": 17.3, "mean_absolute_difference_in_changes_between_members_as_percent_of_their_mean_size": 11.4}, "LDA against r²SCAN+rVV10": {"on_each_member's_sign": {"agree": 3, "disagree": 0}, "on_each_pair's_order": {"agree": 2, "disagree": 1}, "mean_difference": -0.467, "mean_absolute_difference_as_percent_of_the_mean_size": 12.8, "mean_absolute_difference_in_changes_between_members_as_percent_of_their_mean_size": 34.1}, "HSE06 against r²SCAN+rVV10": {"on_each_member's_sign": {"agree": 3, "disagree": 0}, "on_each_pair's_order": {"agree": 3, "disagree": 0}, "mean_difference": 0.773, "mean_absolute_difference_as_percent_of_the_mean_size": 21.2, "mean_absolute_difference_in_changes_between_members_as_percent_of_their_mean_size": 6.8}}}, {"quantity": "the barrier to uniform reversal by the layered hexagonal structure, in meV per formula unit", "methods_and_checks": ["DFT, from structures that the learned potential PET-MAD proposed. Each semilocal functional has its own relaxations, and any other method is a single point on those of r²SCAN+rVV10. A barrier is its top over the starting state, so it leaves out the larger climb from any lower structure on the way. Barriers have no measured values. The nearest checks against measurements follow, for r²SCAN+rVV10. The steepest slope of a uniform reversal's energy against its polarisation, in stress-free cells, against alloy films' coercive fields: 4.0 times as large on 9 values (mark 50%). This missed our marks. In clamped AlScN it's 6 times. Films switch by nuclei and moving walls. That slope's relative changes, against those of coercive fields: the changes are 39% off; 12 of 14 go the right way. This met our marks."], "members": [{"member": "B", "r²SCAN+rVV10": 288.7, "r²SCAN": 295.7, "PBEsol": 250.1, "LDA": 253.7, "HSE06": 286.7}, {"member": "In", "r²SCAN+rVV10": 279.0, "r²SCAN": 288.1, "PBEsol": 238.4, "LDA": 240.6, "HSE06": 276.7}, {"member": "Ga", "r²SCAN+rVV10": 264.4, "r²SCAN": 273.7, "PBEsol": 223.7, "LDA": 225.2, "HSE06": 261.2}], "agreement": {"margin": 2.0, "all methods": {"on_each_member's_sign": {"agree": 3, "disagree": 0}, "on_each_pair's_order": {"agree": 3, "disagree": 0}}, "r²SCAN against r²SCAN+rVV10": {"on_each_member's_sign": {"agree": 3, "disagree": 0}, "on_each_pair's_order": {"agree": 3, "disagree": 0}, "mean_difference": 8.47, "mean_absolute_difference_as_percent_of_the_mean_size": 3.1, "mean_absolute_difference_in_changes_between_members_as_percent_of_their_mean_size": 9.5}, "PBEsol against r²SCAN+rVV10": {"on_each_member's_sign": {"agree": 3, "disagree": 0}, "on_each_pair's_order": {"agree": 3, "disagree": 0}, "mean_difference": -40.0, "mean_absolute_difference_as_percent_of_the_mean_size": 14.4, "mean_absolute_difference_in_changes_between_members_as_percent_of_their_mean_size": 8.6}, "LDA against r²SCAN+rVV10": {"on_each_member's_sign": {"agree": 3, "disagree": 0}, "on_each_pair's_order": {"agree": 3, "disagree": 0}, "mean_difference": -37.5, "mean_absolute_difference_as_percent_of_the_mean_size": 13.5, "mean_absolute_difference_in_changes_between_members_as_percent_of_their_mean_size": 17.3}, "HSE06 against r²SCAN+rVV10": {"on_each_member's_sign": {"agree": 3, "disagree": 0}, "on_each_pair's_order": {"agree": 3, "disagree": 0}, "mean_difference": -2.5, "mean_absolute_difference_as_percent_of_the_mean_size": 0.9, "mean_absolute_difference_in_changes_between_members_as_percent_of_their_mean_size": 4.9}}}, {"quantity": "the barrier on the lowest free path found, in meV per formula unit", "methods_and_checks": ["DFT, from structures that the learned potential PET-MAD proposed. Each semilocal functional has its own relaxations, and any other method is a single point on those of r²SCAN+rVV10. A barrier is its top over the starting state, so it leaves out the larger climb from any lower structure on the way. On a free path the rows of atoms needn't reverse in step, so its barrier depends on the cell's size. The main method is r²SCAN+rVV10. The other methods have only the saddle that is highest in the main one. Barriers have no measured values. The nearest checks against measurements follow, for r²SCAN+rVV10. The steepest slope of a uniform reversal's energy against its polarisation, in stress-free cells, against alloy films' coercive fields: 4.0 times as large on 9 values (mark 50%). This missed our marks. In clamped AlScN it's 6 times. Films switch by nuclei and moving walls. That slope's relative changes, against those of coercive fields: the changes are 39% off; 12 of 14 go the right way. This met our marks."], "members": [{"member": "B", "r²SCAN+rVV10": 75.7, "r²SCAN": 73.2, "PBEsol": 71.6, "LDA": 75.8, "HSE06": 72.1}, {"member": "In", "r²SCAN+rVV10": 82.8, "r²SCAN": 78.8, "PBEsol": 81.8, "LDA": 86.0, "HSE06": 79.3}, {"member": "Ga", "r²SCAN+rVV10": 78.1, "r²SCAN": 74.1, "PBEsol": 76.7, "LDA": 80.2, "HSE06": 73.6}], "agreement": {"margin": 2.0, "all methods": {"on_each_member's_sign": {"agree": 3, "disagree": 0}, "on_each_pair's_order": {"agree": 2, "disagree": 0, "too_close_to_tell": 1}}, "r²SCAN against r²SCAN+rVV10": {"on_each_member's_sign": {"agree": 3, "disagree": 0}, "on_each_pair's_order": {"agree": 2, "disagree": 0, "too_close_to_tell": 1}, "mean_difference": -3.5, "mean_absolute_difference_as_percent_of_the_mean_size": 4.4, "mean_absolute_difference_in_changes_between_members_as_percent_of_their_mean_size": 21.1}, "PBEsol against r²SCAN+rVV10": {"on_each_member's_sign": {"agree": 3, "disagree": 0}, "on_each_pair's_order": {"agree": 3, "disagree": 0}, "mean_difference": -2.17, "mean_absolute_difference_as_percent_of_the_mean_size": 2.7, "mean_absolute_difference_in_changes_between_members_as_percent_of_their_mean_size": 43.7}, "LDA against r²SCAN+rVV10": {"on_each_member's_sign": {"agree": 3, "disagree": 0}, "on_each_pair's_order": {"agree": 3, "disagree": 0}, "mean_difference": 1.8, "mean_absolute_difference_as_percent_of_the_mean_size": 2.3, "mean_absolute_difference_in_changes_between_members_as_percent_of_their_mean_size": 43.7}, "HSE06 against r²SCAN+rVV10": {"on_each_member's_sign": {"agree": 3, "disagree": 0}, "on_each_pair's_order": {"agree": 2, "disagree": 0, "too_close_to_tell": 1}, "mean_difference": -3.87, "mean_absolute_difference_as_percent_of_the_mean_size": 4.9, "mean_absolute_difference_in_changes_between_members_as_percent_of_their_mean_size": 14.1}}}, {"quantity": "the polarisation that reverses by the layered hexagonal structure, in μC/cm²", "methods_and_checks": ["DFT, from structures that the learned potential PET-MAD proposed. Each semilocal functional has its own relaxations, and any other method is a single point on those of r²SCAN+rVV10. The nearest checks against measurements follow, for r²SCAN+rVV10. The polarisation, against the remanent one of AlScN, AlBN, AlYN, AlGdN, GaScN and ZnMgO films: 7% off on 15 values (mark 10%); the changes are 37% off; 6 of 6 go the right way. This met our marks."], "members": [{"member": "B", "r²SCAN+rVV10": 131.0, "r²SCAN": 130.7, "PBEsol": 130.0, "LDA": 132.5}, {"member": "In", "r²SCAN+rVV10": 125.7, "r²SCAN": 125.4, "PBEsol": 124.9, "LDA": 127.0}, {"member": "Ga", "r²SCAN+rVV10": 128.4, "r²SCAN": 128.1, "PBEsol": 127.4, "LDA": 129.5}], "agreement": {"margin": 0.3, "all methods": {"on_each_member's_sign": {"agree": 3, "disagree": 0}, "on_each_pair's_order": {"agree": 3, "disagree": 0}}, "r²SCAN against r²SCAN+rVV10": {"on_each_member's_sign": {"agree": 3, "disagree": 0}, "on_each_pair's_order": {"agree": 3, "disagree": 0}, "mean_difference": -0.3, "mean_absolute_difference_as_percent_of_the_mean_size": 0.2, "mean_absolute_difference_in_changes_between_members_as_percent_of_their_mean_size": 0.0}, "PBEsol against r²SCAN+rVV10": {"on_each_member's_sign": {"agree": 3, "disagree": 0}, "on_each_pair's_order": {"agree": 3, "disagree": 0}, "mean_difference": -0.933, "mean_absolute_difference_as_percent_of_the_mean_size": 0.7, "mean_absolute_difference_in_changes_between_members_as_percent_of_their_mean_size": 3.8}, "LDA against r²SCAN+rVV10": {"on_each_member's_sign": {"agree": 3, "disagree": 0}, "on_each_pair's_order": {"agree": 3, "disagree": 0}, "mean_difference": 1.3, "mean_absolute_difference_as_percent_of_the_mean_size": 1.0, "mean_absolute_difference_in_changes_between_members_as_percent_of_their_mean_size": 7.5}}}]}